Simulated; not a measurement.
{"formula": "Tl2Sc2TeS6", "space_group": "C2/m", "property": "Bader charges", "method": {"name": "r²SCAN+rVV10, with Bader's analysis of the density", "program": "our DFT code", "known_error": "In our tests on over 100 crystals, our DFT code's and VASP's mean charges of an element differed by 0.01 e in the median, and by about 0.3 e at most, in perchlorates, where our DFT code's match a calculation with all the electrons."}, "notes": ["A Bader charge is not an oxidation state: in a salt it's usually smaller, and in an alloy it also counts how the atoms share the space.", "Our own script averages the atoms' charges, and gives any maximum of the density on a bond between two like atoms of a non-metal or metalloid to those atoms.", "The values leave out spin–orbit coupling.", "The remaining notes are on the crystal's structure and ground state.", "The gap in r²SCAN+rVV10 is typically 20 to 30% too narrow, by our tests.", "With spin–orbit coupling a gap in r²SCAN+rVV10 is usually too narrow, so it needn't be nearer the real one than the gap without."], "structure": {"cell": {"a": 6.553, "b": 11.343, "c": 7.774, "beta": 106.49}, "sites": [["Tl", "4g", 0, 0.1669, 0], ["Sc", "4h", 0, 0.3323, 0.5], ["Te", "2c", 0, 0, 0.5], ["S", "4i", 0.2757, 0, 0.3079], ["S", "8j", 0.2352, 0.1687, 0.6926]], "relaxed_in": "r²SCAN+rVV10", "starting_structure": "a calculated one from the Alexandria database"}, "values": {"mean_charges_e": {"Tl": 0.65, "Sc": 1.87, "Te": 1.32, "S": -1.06}, "mean_basin_volumes_Å3": {"Tl": 30.2, "Sc": 10.2, "Te": 18.9, "S": 28.6}}, "ground_state": {"method": "r²SCAN+rVV10", "program": "our DFT code", "energy_above_hull_meV_per_atom": 19, "magnetic_order": "none"}, "notes_on_the_results": {"notes": ["The basins leave out 2% of the cell, where the density is under 0.001 electrons per bohr³."]}, "run_times": {"this_property": ["Our DFT code, r²SCAN+rVV10 single point with Bader charges (11 atoms, 180 k-points): 10 s on 16 vCPUs (Intel Xeon)."]}}